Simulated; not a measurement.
{"formula": "Zn2InGa6", "space_group": "C2/m", "property": "relaxed structure and formation energy", "method": {"name": "r²SCAN", "program": "dft", "known_error": "On alloys and other crystals with few anions or none in our tests, it missed measured formation enthalpies by 0.05 eV per atom and volumes by 1.5% on average. Its competing phases and elements may have used any of our builds. Put on one zero, their energies agreed within 0.13 meV per atom in nine of ten, but about one magnetic run in fifty ended in another state."}, "notes": ["The hull is built from a list of measured and predicted phases of these elements, in the same method. Most of those were relaxed by a learned potential and then loosely by DFT, which in a few left the potential's cell as it was.", "The states at the Fermi level are averaged over about 0.1 eV.", "A label such as Ga1 counts that element's sites, in the structure's order.", "The formation energy is relative to hcp Zn, tetragonal In and α-Ga.", "Our list of phases has no other structure of this formula, so none was compared."], "values": {"formation_energy_eV_per_atom": 0.105, "energy_above_hull_meV_per_atom": 107, "cohesive_energy_eV_per_atom": 2.38, "band_gap_eV": 0.0, "states_at_fermi_level_per_eV_per_atom": 0.36, "unenhanced_sommerfeld_coefficient_mJ_per_K2_per_mol_of_atoms": 0.84, "density_g_per_cm3": 6.48, "volume_Å3_per_atom": 18.91, "magnetic_order": "none", "dimensions_of_bonding": 3, "is_polar": false, "nearest_neighbours_Å": {"Zn–Zn": 2.48, "Zn–Ga": 2.53, "Ga–Ga": 2.56, "In–Ga": 2.96}, "neighbours": {"Zn": "1 Zn at 2.48 Å, 4 Ga (2 at 2.53 and 2 at 2.72 Å) and 2 In at 3.16 Å", "In": "12 Ga at 2.96 to 3.46 Å and 4 Zn at 3.16 Å", "Ga1": "4 Ga (2 at 2.56, 1 at 2.79 and 1 at 3.11 Å), 2 Zn at 2.72 Å and 2 In at 2.96 and 3.26 Å", "Ga2": "1 Zn at 2.53 Å, 6 Ga (5 at 2.56 to 2.79 and 1 at 3.26 Å) and 2 In at 3.36 and 3.46 Å [2 more Zn at 3.33 to 3.44 Å]"}, "lowest_mixture_of_other_formulas": [{"formula": "Ga", "share_of_atoms": 0.667}, {"formula": "ZnIn2", "space_group": "Fm-3m", "share_of_atoms": 0.167, "formation_energy_eV_per_atom": -0.011, "structure_is_from": "Alexandria"}, {"formula": "Zn", "share_of_atoms": 0.167}], "energy_above_that_mixture_meV_per_atom": 107}, "structure": {"cell": {"a": 5.404, "b": 11.29, "c": 5.806, "beta": 106.08}, "sites": [["Zn", "4g", 0, 0.1097, 0], ["In", "2c", 0, 0, 0.5], ["Ga", "4i", 0.4497, 0, 0.223], ["Ga", "8j", 0.0735, 0.2815, 0.2916]], "relaxed_in": "r²SCAN", "before_relaxation": {"source": "a calculated one from the Alexandria database", "space_group": "C2/m", "cell": {"a": 5.164, "b": 11.135, "c": 6.193, "beta": 95.59}, "sites": [["Zn", "4g", 0, 0.1178, 0], ["In", "2c", 0, 0, 0.5], ["Ga", "4i", 0.4306, 0, 0.2105], ["Ga", "8j", 0.1345, 0.286, 0.2963]]}}, "notes_on_the_results": {"notes": ["DFT reaches this structure both by itself and after a learned potential has taken the relaxation's first steps. No distortion of lower symmetry was looked for, except any that an order of spins or orbitals brings, so the crystal may be unstable against one.", "No moments survive from a start with parallel spins."]}, "run_times": {"relaxation_and_ground_state": ["The learned potential PET-MAD, first guess at the structure, which DFT may not use (9 atoms): 11 s on 4 vCPUs (Intel Xeon).", "r²SCAN single point, 3 runs (9 atoms): from 14 s to 21 s (both of those: 60 k-points, spin-polarised) on 4 vCPUs (Intel Xeon), summing to 55 s.", "r²SCAN single point, 2 runs (9 atoms): 5 s (200 k-points, spin-polarised, light settings) and 17 s (540 k-points) on 16 vCPUs.", "r²SCAN relaxation, 5 runs (9 atoms): from 5 s (240 k-points, 2 steps) to 47 s (240 k-points, 15 steps) on 16 vCPUs, summing to 86 s.", "r²SCAN single point with band energies (9 atoms, 288 k-points, bands at 414 k-points): 22 s on 16 vCPUs (Intel Xeon).", "Together these used 39 vCPU-minutes."]}}